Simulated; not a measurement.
{"formula": "Na2Ca3PbO6", "space_group": "C2/m", "property": "effective masses", "method": {"name": "r²SCAN without spin–orbit coupling or phonons, as the bare bands' conductivity masses, averaged over each edge's carriers at 300 K", "program": "The DFT code and BoltzTraP2 26.3.1", "known_error": "We have no test on bands as narrow as its holes', whose masses depend strongly on the functional, and whose real carriers often hop as small polarons, while in our tests the electrons' masses of 12 semiconductors were 8% off HSE06's."}, "notes": ["A carrier's mass is the harmonic mean over directions.", "The distance to the next band is the least at one k-point, among the states within 0.1 eV of the edge.", "Coordinates of k are in the reciprocal axes of the conventional cell.", "The remaining notes are on the crystal's structure and ground state.", "The gap in r²SCAN is typically 20 to 30% too narrow, by our tests."], "caution": "Some of these results are doubtful; see the notes after them.", "values": {"electron_mass_mₑ": 0.48, "electron_masses_by_direction_mₑ": {"at 9° from the normal to the ab plane": 0.4, "at 9° from a": 0.5, "along b": 0.57}, "electron_density_of_states_mass_mₑ": 0.46, "effective_density_of_conduction_states_at_300_K_per_cm3": 7.9e+18, "conduction_bottom_at": "Γ", "distance_to_the_next_conduction_band_eV": 4.71, "hole_mass_mₑ": 3.1, "hole_masses_by_direction_mₑ": {"normal to the bc plane": 2.7, "along b": 3.3, "along c": 3.3}, "hole_density_of_states_mass_mₑ": 8.3, "effective_density_of_valence_states_at_300_K_per_cm3": 6e+20, "valence_top_at": "near k = (0.02, 0.32, −0.01)", "distance_to_the_next_valence_band_eV": 0.0}, "structure": {"cell": {"a": 5.866, "b": 10.13, "c": 5.709, "beta": 110.02}, "sites": [["Na", "4g", 0, 0.1661, 0], ["Ca", "2c", 0, 0, 0.5], ["Ca", "4h", 0, 0.3279, 0.5], ["Pb", "2b", 0, 0.5, 0], ["O", "4i", 0.2774, 0, 0.2462], ["O", "8j", 0.2397, 0.3446, 0.2527]], "relaxed_in": "r²SCAN", "starting_structure": "a calculated one from the Alexandria database"}, "ground_state": {"method": "r²SCAN", "program": "dft", "energy_above_hull_meV_per_atom": 25, "magnetic_order": "none"}, "notes_on_the_results": {"notes": ["HSE06 puts the valence top at zone-boundary point k = (0, 0, 0.5), so the holes' masses may differ from these."]}, "run_times": {"this_property": ["r²SCAN single point with band energies, 5 runs (12 atoms, 4×4×4 k-mesh): from 4 s (bands at 258 k-points) to 15 s (bands at 320 k-points) on 16 vCPUs, summing to 45 s.", "r²SCAN single point with band energies (12 atoms, 4×4×4 k-mesh, bands at 1 k-point): 11 s on 4 vCPUs (Intel Xeon).", "BoltzTraP2, band interpolation and Boltzmann transport (12 atoms, 7 bands, 615 irreducible k-points): 8 s on 4 vCPUs (AMD EPYC).", "Together these used 13 vCPU-minutes."]}}